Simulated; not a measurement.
{"film": "amorphous In–Ga oxide (In:Ga = 1:1)", "defect": "one added H", "series": "Added H atoms in amorphous In–Ga oxide (In:Ga = 1:1), from site to site", "method": "Plane-wave PAW DFT in our DFT code, at the one k-point (¼, ¼, ¼) and at the film's own fixed lattice. r²SCAN found the structures, with the middle of a smooth cutoff at 330 eV in the searches and then at 540 eV. HSE06, DD-PBE0 and HISS are single points at those structures, at 510 eV. DD-PBE0 has 1/ε∞ = 0.275 of exact exchange, by the film's calculated ε∞, and HISS is a double range-separated hybrid. An even number of electrons was relaxed without spin, and then tested for a lower magnetic state in r²SCAN, but in the hybrids only at saddles with a narrow gap. \"HSE06, relaxed\" is no single point, but has each structure converged again in HSE06. At each charge DFT relaxed starting structures about the site, and for a full shell that stayed there a learned potential proposed more. The lowest form at the site was taken, which needn't be the lowest in the cell. Where hops were searched, it then settled, step by step, into any lower minimum that it reaches with its electrons kept, either over less than 0.2 eV or, if that minimum is no hop away, by a way no higher than its lowest hop. Values are for the settled form unless they say otherwise. H was searched throughout one sphere, of radius 3.5 Å about an O, so its forms lie at different places. At +1 it's a hydroxyl. At −1 it was searched as H⁻ on metal, and separately as a hydroxyl beside two electrons that metals trap within 4.2 Å of the H, and a level takes the lower of those in each method unless it says otherwise. That second search mostly began by drawing two metals together as the O between them made way. It had no learned potential, hops or settling, so how fast its form arises is unknown, and charge 0 wasn't started from it. A hop moves an O or H by over 1.5 Å to another site, or changes what an H is bonded to. It keeps any trapped electrons at every minimum and saddle on its way, and in r²SCAN has a barrier back of at least 0.15 eV. Its barrier is r²SCAN's highest saddle over the start, with no zero-point energy or correction for images. Where it has several, those within 0.1 eV of that one were tested too, and some lower ones, as where its prefactor is large. Its rate adds the waiting time over any of them that lengthens the wait by a quarter or more in some method. An untested one may still be the slowest. A rate is along that one way, and counts no time in any minimum but the start. A hop's end may fall further. A single hop may be undone, so these aren't the activation energies of diffusion. Climbing-image nudged elastic bands (NEBs) ran towards the likeliest neighbouring minima. A saddle was sought at each hump, and any that converged was relaxed down both sides, until saddles, or NEBs with no hump, joined the two ends, or a few rounds had run. The lowest hops found are given, with each sort of end in turn. Rates are from harmonic transition-state theory with quantum modes and no thermal expansion, times Skodje and Truhlar's tunnelling factor for a parabolic barrier. A prefactor is one saddle's rate divided by exp(−barrier/kT), so it includes the zero-point energy, which the barrier leaves out. Every method's rate has r²SCAN's prefactor, in which any other mode within 15 cm⁻¹ of zero counts as 15. The modes are the whole cell's, at the lower cutoff. Structures and charges are r²SCAN's. In, Ga and Zn count as bonded to O within 2.65, 2.35 and 2.5 Å, and to H within 2.45, 2.2 and 2.25. A bond to O is broken or made if it passes that by 0.15 Å on both sides. Coordinates are in Å from the O, the vacant site, the H or the middle of two H.", "film's_making": "The film is modelled by 8 cubic, periodic and stoichiometric cells of 180 atoms, with no surface and no hydrogen of their own. A learned potential cooled each from a melt, at 10 K/ps from 1,900 to 700 K, at no pressure. r²SCAN relaxed the cells to zero pressure, though a cube keeps a shear stress of about 1 GPa, and aged them: it put a vacancy (neutral, and +2) or a proton at each O, or a hydride beside each metal atom, relaxed, undid that and relaxed again, and kept any form that was over 0.04 eV lower with no O–O or metal–metal bond. A wider search can still find lower ones. A sputtered or ALD film isn't made so, and its structure may differ.", "known_errors": "At 34 sites r²SCAN's search was repeated with twice the effort and another seed. Of their 50 lowest barriers, 37 stayed within 0.05 eV. The rest moved by a median of 24%, and three several-fold, mostly as the defect began in another form. At the full cutoff and with opposite finite differences, 12 hops' r²SCAN prefactors moved by 0.08 of a decade (root mean square; 20%), but the harmonic approximation itself wasn't tested. Converged again in cells eight times as large, in r²SCAN at the lower cutoff, 61 barriers moved by 0.10 eV (root mean square; 12% of their mean), and most where the defect rearranges the film widely. Nine more had saddles whose filled level lay over r²SCAN's conduction edge or within 0.3 eV of it, and at least four of those ionised. Even with their electrons kept at the defect, the nine fell by 25% on average (17% in HSE06 at those structures), and two by over 75%. At the same structures, 31 r²SCAN barriers differed in VASP by 0.05 eV (root mean square; 6%). Against the RPA at the same structures, 36 barriers of defects with H were on average 12% lower in r²SCAN, and 7 to 8% in HSE06 and DD-PBE0, while HISS's scattered by 12%. For 24 of bare vacancies, the root mean square difference was 5% in HSE06 and DD-PBE0, 10% in r²SCAN and 14% in HISS. ", "lab_check": "We found no measurement of single hops in a film, or of H⁻'s, so only H⁺'s long-range diffusion was tested. For H⁺ in crystalline In₂O₃, HSE06's diffusivity at 450 °C was 6 times the measured one, within our bar of 30 times, but its activation energy was 44% (0.21 eV) too high, which misses our bar of 25%. In amorphous InGaZnO₄, HSE06's diffusivity (a geometric mean of eight cells) was off from four measured ones by a factor of 12 (from the logarithms' root mean square), within the bar of 30, being about 12 times too low at 100 °C and 19 times too high at 400. Its activation energy was 54% (0.44 eV) over the slope through those four, which misses the bar of 25%, and the other methods' were 46 to 68% over. The search was widened after the first comparison, in which HSE06 had a factor of 14 and 61%. The four are from one study, by way of a later paper's figure, of films rich in H whose ratio we took to be 1:1:1, and don't lie on one line: deuterium's slope up to 200 °C is 0.89 eV, and H's from 300 °C is 1.29. In crystalline ZnO, where we set no bar as measured slopes disagree, HSE06's diffusivity at 300 °C was about 85 times two measured ones, which traps may lower. Models of films' anneals and transistors' drift that were built on like calculations have missed their tests against measurements.", "cell": {"atoms": "In36 Ga36 O108", "side_Å": 13.21, "film's_density_g/cm³": 6.02}, "site": "cell 2, site 170, an O that was chosen at random, apart from its cell's others", "charges": [{"charge": "+1", "start": {"hydrogen_is": "a hydroxyl", "hydrogen": [{"nearest_O_Å": 0.985, "next_O_Å": 1.85, "between_those_O_Å": 2.83, "nearest_O's_metals": "In at 2.13 Å (6 O), In at 2.16 Å (5 O), Ga at 2.28 Å (6 O)", "Bader_charge_e": 0.63}]}, "search": "15 relaxations at neighbouring places, 21 NEBs and 25 saddles", "hops": [{"hop": "the proton moves to another O", "saddles_on_the_way": 1, "H_moves_Å": [1.87], "film's_change": {"furthest_move": "O by 1.31 Å", "move_over_0.5_Å": "5 O and 1 Ga", "bonds_broken": "2 Ga–O", "bonds_made": "1 Ga–O"}, "saddle": {"its_unstable_mode_moves_most": "H", "hydrogen": [{"nearest_O_Å": 1.116, "next_O_Å": 1.32, "between_those_O_Å": 2.36, "nearest_O's_metals": "Ga at 1.92 Å (4 O), In at 2.17 Å (5 O), In at 2.21 Å (6 O)", "Bader_charge_e": 0.63}], "atoms_within_3.5_Å_of_the_moving_H_xyz": "H 0.00 0.00 0.00; O -0.18 0.99 0.49; O -0.16 -1.30 -0.10; Ga -0.12 0.06 2.17; Ga -1.13 -1.28 -1.63; O -2.15 0.19 -1.49; O 1.60 -0.78 2.04; In -1.98 1.90 -0.30; In 1.45 -2.55 0.01; O 2.06 0.90 -2.16; In 0.83 2.90 0.91; O 2.68 1.74 0.81; O 0.79 1.63 2.82; O -0.01 -1.47 -3.06; O -2.65 1.52 1.59", "imaginary_wavenumber_cm⁻¹": 408}, "end": {"hydrogen_is": "a hydroxyl", "hydrogen": [{"nearest_O_Å": 1.008, "next_O_Å": 1.58, "between_those_O_Å": 2.56, "nearest_O's_metals": "Ga at 1.84 Å (4 O), In at 2.07 Å (5 O)", "Bader_charge_e": 0.64}]}, "end_over_the_start_eV": {"r²SCAN": 0.52, "HSE06": 0.42, "DD-PBE0": 0.41, "HISS": 0.4, "HSE06, relaxed": 0.43}, "barrier_eV": {"r²SCAN": 0.72, "HSE06": 0.62, "DD-PBE0": 0.61, "HISS": 0.57, "HSE06, relaxed": 0.63}, "barrier's_range_across_methods": {"eV": 0.14, "percent_of_their_mean": 23}, "zero-point_change_eV": -0.06, "rates": {"100 °C": {"prefactor_THz": 29.0, "log10_of_the_rate_per_second": {"r²SCAN": 3.8, "HSE06": 5.0, "DD-PBE0": 5.2, "HISS": 5.7, "HSE06, relaxed": 4.9}, "range_in_decades": 1.9, "H's_rate_over_D's": 2.9}, "250 °C": {"prefactor_THz": 15.0, "log10_of_the_rate_per_second": {"r²SCAN": 6.3, "HSE06": 7.2, "DD-PBE0": 7.3, "HISS": 7.6, "HSE06, relaxed": 7.1}, "range_in_decades": 1.4, "H's_rate_over_D's": 2.2}, "400 °C": {"prefactor_THz": 10.0, "log10_of_the_rate_per_second": {"r²SCAN": 7.7, "HSE06": 8.3, "DD-PBE0": 8.4, "HISS": 8.7, "HSE06, relaxed": 8.3}, "range_in_decades": 1.1, "H's_rate_over_D's": 1.9}}}, {"hop": "the proton moves to another O", "saddles_on_the_way": 2, "H_moves_Å": [1.76], "film's_change": {"furthest_move": "O by 1.06 Å", "move_over_0.5_Å": "4 O", "bonds_broken": "2 Ga–O", "bonds_made": "1 Ga–O"}, "saddle": {"its_unstable_mode_moves_most": "H", "hydrogen": [{"nearest_O_Å": 1.212, "next_O_Å": 1.22, "between_those_O_Å": 2.38, "nearest_O's_metals": "Ga at 2.00 Å (5 O), In at 2.17 Å (6 O), In at 2.17 Å (5 O)", "Bader_charge_e": 0.63}], "atoms_within_3.5_Å_of_the_moving_H_xyz": "H 0.00 0.00 0.00; O -1.20 0.04 0.15; O 1.18 0.00 0.33; Ga 0.83 -0.64 2.00; In -1.02 1.85 1.34; O 0.41 -0.45 -2.48; O -0.09 -2.19 1.62; Ga -1.99 -1.49 1.18; O -0.47 0.41 2.71; Ga 0.50 1.36 -2.46; O -1.22 1.95 -1.77; Ga 1.92 -1.41 -1.95; O 1.81 2.14 -1.38; In 3.02 0.79 -0.18; In -2.94 0.73 -0.94; O 1.66 -2.78 -0.80; O 0.47 3.19 1.07; O -1.95 -2.77 -0.24", "imaginary_wavenumber_cm⁻¹": 850}, "end": {"hydrogen_is": "a hydroxyl", "hydrogen": [{"nearest_O_Å": 0.976, "next_O_Å": 2.14, "between_those_O_Å": 2.91, "nearest_O's_metals": "Ga at 1.91 Å (4 O), In at 2.19 Å (5 O), In at 2.47 Å (6 O)", "Bader_charge_e": 0.61}]}, "end_over_the_start_eV": {"r²SCAN": 0.35, "HSE06": 0.27, "DD-PBE0": 0.24, "HISS": 0.14, "HSE06, relaxed": 0.27}, "barrier_eV": {"r²SCAN": 0.77, "HSE06": 0.73, "DD-PBE0": 0.73, "HISS": 0.73, "HSE06, relaxed": 0.73}, "barrier's_range_across_methods": {"eV": 0.04, "percent_of_their_mean": 5}, "zero-point_change_eV": -0.11, "other_saddles_that_slow_it": [{"over_r²SCAN's_highest_eV": {"r²SCAN": -0.07, "HSE06": -0.08, "DD-PBE0": -0.09, "HISS": -0.14}, "imaginary_wavenumber_cm⁻¹": 44, "zero-point_change_eV": 0.0, "prefactor_THz": {"100 °C": 6.1, "250 °C": 6.4, "400 °C": 6.5}}], "rates": {"100 °C": {"prefactor_THz": 290.0, "log10_of_the_rate_per_second": {"r²SCAN": 3.3, "HSE06": 3.9, "DD-PBE0": 4.0, "HISS": 4.4, "HSE06, relaxed": 3.9}, "range_in_decades": 1.0, "H's_rate_over_D's": 1.4}, "250 °C": {"prefactor_THz": 110.0, "log10_of_the_rate_per_second": {"r²SCAN": 6.0, "HSE06": 6.4, "DD-PBE0": 6.5, "HISS": 6.7, "HSE06, relaxed": 6.4}, "range_in_decades": 0.7, "H's_rate_over_D's": 1.3}, "400 °C": {"prefactor_THz": 66.0, "log10_of_the_rate_per_second": {"r²SCAN": 7.5, "HSE06": 7.8, "DD-PBE0": 7.8, "HISS": 8.0, "HSE06, relaxed": 7.8}, "range_in_decades": 0.6, "H's_rate_over_D's": 1.3}}, "notes": ["Its rates, and H's over D's (in r²SCAN), count the other saddle given too, while the barrier and the prefactor beside them are those of r²SCAN's highest alone. A height over it is from single points at both saddles, as the search left them, with spin tested only at a narrow gap. Relaxed HSE06 takes HSE06's."]}, {"hop": "the proton moves to another O", "saddles_on_the_way": 1, "H_moves_Å": [1.62], "film's_change": {"furthest_move": "O by 1.24 Å", "move_over_0.5_Å": "5 O and 1 Ga", "bonds_broken": "3 Ga–O", "bonds_made": "1 In–O and 2 Ga–O"}, "saddle": {"its_unstable_mode_moves_most": "O", "hydrogen": [{"nearest_O_Å": 1.021, "next_O_Å": 1.61, "between_those_O_Å": 2.53, "nearest_O's_metals": "Ga at 1.86 Å (4 O), Ga at 2.00 Å (4 O), In at 2.63 Å (6 O)", "Bader_charge_e": 0.64}], "moving_O's_metals": "In at 2.05 Å (6 O), In at 2.09 Å (5 O), Ga at 2.23 Å (6 O)", "atoms_within_3.5_Å_of_the_moving_O_xyz": "O 0.00 0.00 0.00; H 0.41 1.00 -1.19; In 0.89 1.46 1.13; In -2.02 0.48 -0.27; Ga -0.37 -1.47 1.64; O 0.82 1.90 -1.46; O -2.08 -0.55 1.52; O 0.67 0.00 2.71; O -0.37 -2.81 0.21; O -1.57 2.23 1.09; O 2.78 0.38 0.98; O -2.28 -1.27 -1.43; O 2.22 -0.42 -2.22; Ga -1.11 -2.62 -1.46; O 1.62 -2.33 1.89; Ga 2.39 -0.74 2.35", "imaginary_wavenumber_cm⁻¹": 95}, "end": {"hydrogen_is": "a hydroxyl", "hydrogen": [{"nearest_O_Å": 0.995, "next_O_Å": 1.84, "between_those_O_Å": 2.83, "nearest_O's_metals": "Ga at 1.87 Å (4 O), In at 2.43 Å (6 O), In at 2.60 Å (6 O)", "Bader_charge_e": 0.64}]}, "end_over_the_start_eV": {"r²SCAN": 0.18, "HSE06": 0.11, "DD-PBE0": 0.1, "HISS": 0.05}, "barrier_eV": {"r²SCAN": 1.13, "HSE06": 1.1, "DD-PBE0": 1.11, "HISS": 1.16}, "barrier's_range_across_methods": {"eV": 0.06, "percent_of_their_mean": 5}, "zero-point_change_eV": -0.03, "rates": {"100 °C": {"prefactor_THz": 25.0, "log10_of_the_rate_per_second": {"r²SCAN": -1.9, "HSE06": -1.5, "DD-PBE0": -1.6, "HISS": -2.3}, "range_in_decades": 0.7, "H's_rate_over_D's": 1.3}, "250 °C": {"prefactor_THz": 20.0, "log10_of_the_rate_per_second": {"r²SCAN": 2.4, "HSE06": 2.7, "DD-PBE0": 2.6, "HISS": 2.1}, "range_in_decades": 0.5, "H's_rate_over_D's": 1.2}, "400 °C": {"prefactor_THz": 18.0, "log10_of_the_rate_per_second": {"r²SCAN": 4.8, "HSE06": 5.0, "DD-PBE0": 4.9, "HISS": 4.6}, "range_in_decades": 0.4, "H's_rate_over_D's": 1.2}}, "notes": ["At the saddle, a run in relaxed HSE06 failed.", "At the end, relaxing in HSE06 led to another structure, with a move of 0.6 Å, so that has no value."]}]}, {"charge": "−1", "start": {"hydrogen_is": "H on metal", "hydrogen": [{"nearest_O_Å": 2.441, "its_metals": "Ga at 1.56 Å (3 O)", "Bader_charge_e": -0.42}]}, "search": "40 relaxations at neighbouring places, 23 NEBs and 27 saddles", "ionising": "It can give electrons to the conduction band, as it becomes a hydroxyl. In r²SCAN the lowest such way found has its top 1.44 eV over the start. That is only an upper bound, and has no rate, since the band lies well over its true edge at this k-point.", "hops": [{"hop": "H moves among the metals", "saddles_on_the_way": 1, "H_moves_Å": [2.37], "film's_change": {"furthest_move": "O by 1.34 Å", "move_over_0.5_Å": "9 O and 1 In", "bonds_broken": "4 In–O", "bonds_made": "4 In–O and 2 Ga–O"}, "saddle": {"its_unstable_mode_moves_most": "H", "hydrogen": [{"nearest_O_Å": 2.384, "its_metals": "Ga at 1.90 Å (4 O), In at 2.13 Å (5 O)", "Bader_charge_e": -0.48}], "atoms_within_3.5_Å_of_the_moving_H_xyz": "H 0.00 0.00 0.00; Ga -0.49 -0.07 1.84; In 0.28 -0.33 -2.09; O -0.60 -2.00 1.16; O -0.65 1.82 1.56; Ga -1.80 -1.77 -0.24; O -1.63 -1.05 -1.92; O 2.16 1.31 1.08; O 1.98 0.79 -1.77; O 0.97 -2.54 -1.29; Ga 0.95 -2.84 0.54; Ga 3.09 0.54 -0.27; O -3.15 -0.66 0.30; O -2.33 2.06 -1.16; O 0.72 -0.17 3.33; In 1.27 3.17 0.66", "imaginary_wavenumber_cm⁻¹": 159}, "end": {"hydrogen_is": "H on metal", "hydrogen": [{"nearest_O_Å": 2.606, "its_metals": "In at 1.79 Å (4 O)", "Bader_charge_e": -0.41}]}, "end_over_the_start_eV": {"r²SCAN": 0.33, "HSE06": 0.25, "DD-PBE0": 0.24, "HISS": 0.23, "HSE06, relaxed": 0.28}, "barrier_eV": {"r²SCAN": 0.62, "HSE06": 0.6, "DD-PBE0": 0.6, "HISS": 0.65, "HSE06, relaxed": 0.66}, "barrier's_range_across_methods": {"eV": 0.07, "percent_of_their_mean": 11}, "zero-point_change_eV": -0.07, "rates": {"100 °C": {"prefactor_THz": 91.0, "log10_of_the_rate_per_second": {"r²SCAN": 5.5, "HSE06": 5.9, "DD-PBE0": 5.8, "HISS": 5.1, "HSE06, relaxed": 5.0}, "range_in_decades": 0.9, "H's_rate_over_D's": 1.6}, "250 °C": {"prefactor_THz": 59.0, "log10_of_the_rate_per_second": {"r²SCAN": 7.8, "HSE06": 8.0, "DD-PBE0": 7.9, "HISS": 7.5, "HSE06, relaxed": 7.4}, "range_in_decades": 0.7, "H's_rate_over_D's": 1.4}, "400 °C": {"prefactor_THz": 47.0, "log10_of_the_rate_per_second": {"r²SCAN": 9.0, "HSE06": 9.2, "DD-PBE0": 9.1, "HISS": 8.8, "HSE06, relaxed": 8.7}, "range_in_decades": 0.5, "H's_rate_over_D's": 1.2}}}, {"hop": "H moves among the metals", "saddles_on_the_way": 1, "H_moves_Å": [3.27], "film's_change": {"furthest_move": "O by 1.30 Å", "move_over_0.5_Å": "4 O", "bonds_broken": "2 In–O", "bonds_made": "3 In–O and 2 Ga–O"}, "saddle": {"its_unstable_mode_moves_most": "H", "hydrogen": [{"nearest_O_Å": 2.393, "its_metals": "Ga at 1.90 Å (4 O), Ga at 1.97 Å (4 O)", "Bader_charge_e": -0.5}], "atoms_within_3.5_Å_of_the_moving_H_xyz": "H 0.00 0.00 0.00; Ga 1.56 0.68 -0.84; Ga -1.59 0.16 1.14; O 1.24 2.00 0.42; O -1.82 -1.59 0.23; Ga -0.29 -2.47 -0.45; O 0.49 1.19 -2.34; O 1.04 -2.36 0.79; O -0.52 0.14 2.70; O -1.83 2.00 0.70; O 2.24 -0.80 -1.69; O -0.18 -1.95 -2.21; In -0.91 -0.10 -3.11; In 1.17 1.69 2.55", "imaginary_wavenumber_cm⁻¹": 201}, "end": {"hydrogen_is": "H on metal", "hydrogen": [{"nearest_O_Å": 2.343, "its_metals": "Ga at 1.56 Å (3 O), Ga at 2.06 Å (4 O)", "Bader_charge_e": -0.41}]}, "end_over_the_start_eV": {"r²SCAN": 0.5, "HSE06": 0.52, "DD-PBE0": 0.54, "HISS": 0.6}, "barrier_eV": {"r²SCAN": 0.93, "HSE06": 0.87, "DD-PBE0": 0.87, "HISS": 0.85, "HSE06, relaxed": 0.95}, "barrier's_range_across_methods": {"eV": 0.1, "percent_of_their_mean": 11}, "zero-point_change_eV": -0.05, "rates": {"100 °C": {"prefactor_THz": 7.5, "log10_of_the_rate_per_second": {"r²SCAN": 0.3, "HSE06": 1.1, "DD-PBE0": 1.1, "HISS": 1.4, "HSE06, relaxed": 0.0}, "range_in_decades": 1.4, "H's_rate_over_D's": 1.6}, "250 °C": {"prefactor_THz": 5.5, "log10_of_the_rate_per_second": {"r²SCAN": 3.7, "HSE06": 4.3, "DD-PBE0": 4.3, "HISS": 4.5, "HSE06, relaxed": 3.5}, "range_in_decades": 1.0, "H's_rate_over_D's": 1.3}, "400 °C": {"prefactor_THz": 4.7, "log10_of_the_rate_per_second": {"r²SCAN": 5.7, "HSE06": 6.1, "DD-PBE0": 6.1, "HISS": 6.3, "HSE06, relaxed": 5.5}, "range_in_decades": 0.8, "H's_rate_over_D's": 1.2}}, "notes": ["At the end, relaxing in HSE06 led to another structure, with a move of 0.5 Å, so that has no value."]}]}], "note_on_the_runs": "A run of rough relaxations has up to four, with the time of all and the steps of the longest.", "run_times": ["rough r²SCAN relaxations of a search, in our DFT code, 15 runs (181 atoms): 153 to 736 s each on 8 vCPUs (AMD EPYC).", "rough r²SCAN bands, with their saddles and descents, in our DFT code, 44 runs (181 atoms): 178 to 2,791 s each on 8 vCPUs (AMD EPYC).", "r²SCAN saddle search and single point, in our DFT code, 6 runs (181 atoms): 379 to 715 s each on 8 vCPUs (AMD EPYC, Intel Xeon).", "single points in HSE06, DD-PBE0, HISS, with the search for lower states, in our DFT code, 10 runs (181 atoms): 38 to 54 s each on one H200.", "HSE06 saddle search and single point, in our DFT code, 4 runs (181 atoms): 29 to 34 s each on one H200.", "r²SCAN relaxation and single point, in our DFT code, 5 runs (181 atoms): 205 to 375 s each on 8 vCPUs (AMD EPYC).", "HSE06 relaxation and single point, in our DFT code, 5 runs (181 atoms): 21 to 28 s each on one H200.", "the whole cell's rough r²SCAN force constants, by finite differences, in our DFT code, 7 runs (181 atoms): 186 to 230 s each on one H200.", "the whole cell's rough r²SCAN force constants, by finite differences, in our DFT code (181 atoms): 244 s on one H100.", "single points in r²SCAN, HSE06, DD-PBE0, HISS, with the search for lower states, in our DFT code, 2 runs (181 atoms): 51 to 84 s each on one H100."]}